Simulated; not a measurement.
{"formula": "Li2SO4", "space_group": "P2_1/c", "property": "quasiparticle band gap", "method": {"name": "G₀W₀ from r²SCAN, without phonons or spin–orbit coupling", "program": "dft", "known_error": "In our tests on 11 crystals to which it gave over 7 eV, G₀W₀ from r²SCAN missed the measured band gap by 0.45 eV on average and by up to 0.9, and was too wide in all five oxides and too narrow in three of four fluorides."}, "notes": ["Excitons absorb light below this gap: by some tens of meV in a covalent semiconductor, by up to several tenths of an eV in an oxide, and by 1 to 4 eV where molecular ions or separate groups, such as NO₂⁻ or VO₄³⁻, hold them.", "The DFT code gives the quasiparticle levels, and our own scripts extrapolate them in plane waves and k-points and interpolate them onto a denser mesh of k-points.", "Coordinates of k are in the reciprocal axes of the conventional cell."], "caution": "Some of these results are doubtful; see the notes after them.", "structure": {"cell": {"a": 8.441, "b": 4.949, "c": 8.208, "beta": 107.82}, "sites": [["Li", "4e", 0.1199, 0.0708, 0.2998], ["Li", "4e", 0.3713, 0.0762, 0.0621], ["S", "4e", 0.248, 0.5649, 0.1866], ["O", "4e", 0.1003, 0.0521, 0.7224], ["O", "4e", 0.2247, 0.6409, 0.6577], ["O", "4e", 0.2718, 0.0646, 0.5335], ["O", "4e", 0.3948, 0.5089, 0.3361]], "relaxed_in": "r²SCAN", "starting_structure": "a measured one from the Crystallography Open Database"}, "values": {"band_gap_eV": 10.23, "gap_type": "indirect, but nearly direct", "valence_top_at": "zone-boundary point k = (0.5, 0.5, 0)", "conduction_bottom_at": "Γ", "least_direct_gap_eV": 10.27, "least_direct_gap_at": "Γ", "numerical_error_eV": 0.1, "quasiparticle_weight_at_valence_top": 0.82, "quasiparticle_weight_at_conduction_bottom": 0.89, "gap_between_the_same_states_in_r²SCAN_eV": 6.94, "gap_between_the_same_states_with_bare_exchange_eV": 16.6}, "ground_state": {"method": "r²SCAN", "program": "dft", "energy_above_hull_meV_per_atom": 0, "band_gap_eV": 6.93, "magnetic_order": "none"}, "notes_on_the_results": {"notes": ["Other k-points, in another valley or along a flat band, lie so near an edge in energy that whether the gap is direct is too close to tell. Taken at face value, the valence band is 0.02 eV lower at the zone-boundary point k = (0.5, 0, 0) than at the zone-boundary point k = (0.5, 0.5, 0).", "In r²SCAN the valence-band top is at the zone-boundary point k = (0.5, 0, 0), where G₀W₀'s band is too near its own top to tell which is higher.", "On 24 k-points, with the screening and the empty bands cut off at 100 eV, G₀W₀'s gap is an unconverged 9.54 eV. Extrapolating the mesh, from 12 and 24 points, changes that by 0.00 eV. Extrapolating the basis, by runs with harder PAW files and cutoffs of up to 260 eV on a coarser mesh, and by a remainder that is fitted to higher cutoffs in small cells, changes it by +0.69 eV. The numerical error is about ±0.10 eV, mostly from the basis.", "Leaving out phonons usually makes so wide a gap wider than the real one, but G₀W₀ itself can fall short here, and the two errors then partly cancel: against measured gaps with the phonons' narrowing removed, G₀W₀ from r²SCAN was 0.3 eV too narrow in MgO and 0.9 in LiF.", "The remaining notes are on the crystal's structure and ground state.", "Only estimates put some other structures of this formula higher, so one may still be lower. They rest partly on a stored DFT result in the DFT code's r²SCAN+rVV10, shifted by a fit to the scale of the DFT code's r²SCAN, and partly on a structure that a learned potential relaxed, and DFT didn't."]}, "run_times": {"this_property": ["G₀W₀@r²SCAN quasiparticle energies with their ground state, 3 runs (28 atoms): from 22 s (12 k-points, 813 bands, 100 eV screening cutoff) to 68 s (2 k-points, 3,179 bands, 260 eV screening cutoff) on 16 vCPUs (Intel Xeon), summing to 2.3 min.", "G₀W₀@r²SCAN quasiparticle energies with their ground state, 3 runs (28 atoms, 2 k-points): from 21 s (813 bands, 100 eV screening cutoff) to 85 s (1,643 bands, 165 eV screening cutoff) on 4 vCPUs (Intel Xeon), summing to 2.3 min.", "r²SCAN single point with band energies (28 atoms, 32 k-points, bands at 11 k-points): 15 s on 4 vCPUs (Intel Xeon).", "Together these used 47 vCPU-minutes."]}}